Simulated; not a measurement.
{"formula": "Ca2Au8Zn3Ga", "space_group": "C222", "property": "orbital make-up of the electronic states", "method": {"name": "r²SCAN, with Löwdin's projections of the states", "program": "our DFT code", "known_error": "In our tests on 61 crystals, our DFT code and VASP agreed within 0.05 eV on a centre and 1 point on a share nine times in ten, but another choice of orbitals often changes a share by 10 to 60% of itself, and typically moves a centre by 0.1 eV, or by 0.3 for an early metal's d and 0.7 for a metal's p."}, "notes": ["Our DFT code projects the states on free atoms' orbitals, made orthogonal by Löwdin's method, and our own script averages over energy, so counts and shares are approximate.", "A shell's centre is the mean energy of the middle 80% of its filled states, over all its element's atoms, and its marks are the means around their 10% and 90% points. Its count includes its share of the bonds, so a formally empty shell has one too.", "In our tests against measurement (in arXiv:1505.05245 and arXiv:2007.11150), r²SCAN put the d states of Zn and Cd 1.6 to 3.2 eV too high.", "Energies are from the Fermi level, and states are counted down to −12 eV, or −17 for Zn 3d, Ga 4s and Ga 4p. A shell may have gaps between its marks, so its centre is a mean and needn't be a level. Weight in a distant band can pull a mark far out, and the centre too.", "Densities of states are of both spins, and are converged to about 5%, except beside narrow peaks and in dips. Those at the Fermi level are averaged over about 0.1 eV, so beside a steep edge they take in its tail.", "The empty d shell of Ca is projected on for the shares, and not for the counts.", "The d shell of Ca is wide enough to take in part of the neighbours' states, so its weight at the Fermi level can be too high.", "These states are calculated without spin–orbit coupling, which would split Au 5d."], "caution": "Some of these results are doubtful; see the notes after them.", "values": {"filled_shells": {"Au 5d": {"electrons_per_atom": 9.8, "centre_eV": -4.83, "lower_mark_eV": -6.3, "upper_mark_eV": -3.2}, "Zn 3d": {"electrons_per_atom": 10.0, "centre_eV": -7.7, "lower_mark_eV": -8.0, "upper_mark_eV": -6.9}, "Ga 4s": {"electrons_per_atom": 1.5, "centre_eV": -6.78, "lower_mark_eV": -9.6, "upper_mark_eV": -1.5}, "Ga 4p": {"electrons_per_atom": 2.8, "centre_eV": -4.05, "lower_mark_eV": -7.4, "upper_mark_eV": -0.7}}, "states_at_the_fermi_level_per_eV_per_atom": 0.33, "mean_states_per_eV_per_atom_in_ranges_from_the_fermi_level": {"−1.5 to 0 eV": 0.26, "−0.3 to 0 eV": 0.31, "0 to 0.3 eV": 0.3, "0 to 1.5 eV": 0.31}, "shares_at_the_fermi_level_percent": {"Ca 3d": 16, "Au 5d": 12, "Ga 4p": 10, "Ga 4s": 3, "the rest": 59}, "states_at_the_fermi_level_per_eV_per_atom_of_its_element": {"Ca 3d": 0.37, "Au 5d": 0.067, "Zn 3d": 0.007, "Ga 4s": 0.12, "Ga 4p": 0.47}}, "structure": {"cell": {"a": 5.316, "b": 9.829, "c": 9.823}, "sites": [["Ca", "4k", 0.25, 0.25, 0.7511], ["Au", "4k", 0.25, 0.25, 0.0501], ["Au", "4k", 0.25, 0.25, 0.4508], ["Au", "8l", 0.2496, 0.4507, 0.2488], ["Zn", "2a", 0, 0, 0], ["Zn", "2b", 0, 0.5, 0], ["Zn", "2c", 0.5, 0, 0.5], ["Ga", "2d", 0, 0, 0.5]], "relaxed_in": "r²SCAN", "starting_structure": "a calculated one, made by putting other elements into a structure from the Materials Project or the Crystallography Open Database and relaxing it with the learned potential PET-OMat"}, "ground_state": {"method": "r²SCAN", "program": "our DFT code", "energy_above_hull_meV_per_atom": 18, "magnetic_order": "none"}, "notes_on_the_results": {"notes": ["Within 1.5 eV of the Fermi level the density of states, per eV and atom and averaged over about 0.1 eV, is highest (0.36) at +0.85 eV. Within 1.5 eV of the Fermi level it is lowest (0.20) at −0.80 eV.", "The rest of the states lies in shells that aren't named, such as most elements' outer s, or in no orbital, as between the atoms. At the Fermi level it is so large that the named shells are a poor description. Most metals' empty p shells aren't projected on, so their neighbours' counts and shares take in part of that weight."]}, "run_times": {"this_property": ["Our DFT code, r²SCAN single point with density of states, 2 runs (14 atoms, 256 k-points, 1,372-point k-mesh for the density of states): 2.4 min each on 16 vCPUs (Intel Xeon).", "Of these, the runs added for the analysis of the shells (methods run: r²SCAN) used 38 vCPU-minutes.", "Of these, the runs added for the analysis of the Fermi level (methods run: r²SCAN) used 38 vCPU-minutes.", "A calculation may also rest on runs that weren't added for it."]}}